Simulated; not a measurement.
{"series": "Ga through openings in monolayer 1T-ZrS₂", "what_changes": "the opening", "about": "These values are gathered from the members' own records, and the series may have further members that aren't given here. A pair of members is compared in the methods that have both. The methods disagree on it if two put it in opposite orders, each by more than any stated margin, and it's otherwise too close to tell if one is within that margin. Signs are counted likewise. A percentage is null where the mean size is within the margin. Agreement between methods doesn't show that they're right.", "quantities": [{"quantity": "the barrier for one neutral atom to pass through, from where it lands on the upper face (0 where it falls into the opening; a low one can hide a deep trap, as it leaves out the energy to get away), in eV", "methods_and_checks": ["Plane-wave PAW DFT in our DFT code, on a neutral, free-standing sheet. r²SCAN+rVV10 (in TaS₂ and NbS₂, rev-vdW-DF2) relaxed the minima and paths, which the learned potential PET-MAD-S 1.6 proposed, and the other functionals are single points at its structures. The barriers are unchecked, as we found no measured one for a metal's passage through a known opening. Against related measurements, mostly on supported sheets or bulk crystals, r²SCAN+rVV10 missed two of our marks. Taking a top under the free atom's energy plus 0.3 eV as passable, it gave 4 of 5 reported outcomes (3 of them inferred with DFT's help), but not the only one that was blocked, Au at bilayer silica. For K on graphene it gave a binding 46% (0.46 eV) stronger, and a height just over 7% lower, than those on graphite, against marks of 25% and 7%. It met our marks on 6 bond lengths in graphene's holes (1.2% off on average; 4 are EXAFS fits of N-doped carbon powders) and on adatoms' sites and magnetism (5 of 6 right, but not Co's site). The search can miss a lower path or minimum. A second one, with other random starts and twice the effort, moved 5 of 58 random cases' barriers by over 0.1 eV: one down by 0.4 eV (53%), and four up by 8 to 14%. Another learned potential led DFT to a barrier over 0.1 eV lower in 2 of 27 (by 4 to 5%), and to such a deeper minimum in 1 of 28 (by 7% of its binding). Cells about twice as large moved 10 barriers by 0.05 eV on average (1.5% of their mean, but 45% of the smallest), and their binding energies by up to 7%, though the cases that depend most on the k-mesh weren't among them. In 4 cases VASP, on the same structures, differed by up to 0.02 eV in the barrier (at most 8%) and up to 0.13 eV in the binding energy (29% of that one)."], "members": [{"member": "no defect", "note": "The finer k-mesh moved r²SCAN+rVV10's barrier from 3.85 to 4.33 eV, so it probably depends on the cell's size too. On that mesh the guest leaves a band partly filled, which at this coverage costs an energy that a lone atom wouldn't pay.", "r²SCAN+rVV10": 4.33, "HSE06+rVV10": 4.4, "rev-vdW-DF2": 4.17, "RPBE": 4.13}, {"member": "one S vacancy in the upper face", "r²SCAN+rVV10": 2.2, "HSE06+rVV10": 2.22, "rev-vdW-DF2": 2.33, "RPBE": 2.28}, {"member": "two S vacancies, one in each face and as close as they can be", "note": "In r²SCAN+rVV10 the cell's moment is 1 μB at the upper landing and 3 at the top, so the barrier assumes that the spin changes freely on the way. The finer k-mesh moved r²SCAN+rVV10's barrier from 0.59 to 0.39 eV, so it probably depends on the cell's size too. On that mesh the guest leaves a band partly filled, which at this coverage costs an energy that a lone atom wouldn't pay. ", "r²SCAN+rVV10": 0.39, "HSE06+rVV10": 0.21, "rev-vdW-DF2": 0.67, "RPBE": 0.82}], "agreement": {"margin": 0.1, "all methods": {"on_each_member's_sign": {"disagree": 0}, "on_each_pair's_order": {"disagree": 0}}, "HSE06+rVV10 against r²SCAN+rVV10": {"on_each_member's_sign": {"disagree": 0}, "on_each_pair's_order": {"disagree": 0}, "mean_difference": -0.03, "mean_absolute_difference_as_percent_of_the_mean_size": 3.9, "mean_absolute_difference_in_changes_between_members_as_percent_of_their_mean_size": 6.3}, "rev-vdW-DF2 against r²SCAN+rVV10": {"on_each_member's_sign": {"disagree": 0}, "on_each_pair's_order": {"disagree": 0}, "mean_difference": 0.0833, "mean_absolute_difference_as_percent_of_the_mean_size": 8.2, "mean_absolute_difference_in_changes_between_members_as_percent_of_their_mean_size": 11.2}, "RPBE against r²SCAN+rVV10": {"on_each_member's_sign": {"disagree": 0}, "on_each_pair's_order": {"disagree": 0}, "mean_difference": 0.103, "mean_absolute_difference_as_percent_of_the_mean_size": 10.3, "mean_absolute_difference_in_changes_between_members_as_percent_of_their_mean_size": 16.0}}}, {"quantity": "the atom's binding energy in the deepest minimum that was found at the opening with the sheet's atoms in their places, from the free atom (positive where it binds), in eV", "methods_and_checks": ["Plane-wave PAW DFT in our DFT code, on a neutral, free-standing sheet. r²SCAN+rVV10 (in TaS₂ and NbS₂, rev-vdW-DF2) relaxed the minima and paths, which the learned potential PET-MAD-S 1.6 proposed, and the other functionals are single points at its structures. The barriers are unchecked, as we found no measured one for a metal's passage through a known opening. Against related measurements, mostly on supported sheets or bulk crystals, r²SCAN+rVV10 missed two of our marks. Taking a top under the free atom's energy plus 0.3 eV as passable, it gave 4 of 5 reported outcomes (3 of them inferred with DFT's help), but not the only one that was blocked, Au at bilayer silica. For K on graphene it gave a binding 46% (0.46 eV) stronger, and a height just over 7% lower, than those on graphite, against marks of 25% and 7%. It met our marks on 6 bond lengths in graphene's holes (1.2% off on average; 4 are EXAFS fits of N-doped carbon powders) and on adatoms' sites and magnetism (5 of 6 right, but not Co's site). The search can miss a lower path or minimum. A second one, with other random starts and twice the effort, moved 5 of 58 random cases' barriers by over 0.1 eV: one down by 0.4 eV (53%), and four up by 8 to 14%. Another learned potential led DFT to a barrier over 0.1 eV lower in 2 of 27 (by 4 to 5%), and to such a deeper minimum in 1 of 28 (by 7% of its binding). Cells about twice as large moved 10 barriers by 0.05 eV on average (1.5% of their mean, but 45% of the smallest), and their binding energies by up to 7%, though the cases that depend most on the k-mesh weren't among them. In 4 cases VASP, on the same structures, differed by up to 0.02 eV in the barrier (at most 8%) and up to 0.13 eV in the binding energy (29% of that one)."], "members": [{"member": "no defect", "note": "The finer k-mesh moved r²SCAN+rVV10's barrier from 3.85 to 4.33 eV, so it probably depends on the cell's size too. On that mesh the guest leaves a band partly filled, which at this coverage costs an energy that a lone atom wouldn't pay.", "r²SCAN+rVV10": 2.47, "HSE06+rVV10": 2.43, "rev-vdW-DF2": 2.52, "RPBE": 2.07}, {"member": "one S vacancy in the upper face", "note": "In r²SCAN+rVV10 a minimum away from the opening lies 0.1 eV deeper.", "r²SCAN+rVV10": 2.41, "HSE06+rVV10": 2.41, "rev-vdW-DF2": 2.33, "RPBE": 1.79}, {"member": "two S vacancies, one in each face and as close as they can be", "note": "The finer k-mesh moved r²SCAN+rVV10's barrier from 0.59 to 0.39 eV, so it probably depends on the cell's size too. On that mesh the guest leaves a band partly filled, which at this coverage costs an energy that a lone atom wouldn't pay. ", "r²SCAN+rVV10": 2.36, "HSE06+rVV10": 2.35, "rev-vdW-DF2": 2.33, "RPBE": 1.82}], "agreement": {"margin": 0.1, "all methods": {"on_each_member's_sign": {"disagree": 0}, "on_each_pair's_order": {"agree": 0, "disagree": 0}}, "HSE06+rVV10 against r²SCAN+rVV10": {"on_each_member's_sign": {"disagree": 0}, "on_each_pair's_order": {"agree": 0, "disagree": 0}, "mean_difference": -0.0167, "mean_absolute_difference_as_percent_of_the_mean_size": 0.7, "mean_absolute_difference_in_changes_between_members_as_percent_of_their_mean_size": null}, "rev-vdW-DF2 against r²SCAN+rVV10": {"on_each_member's_sign": {"disagree": 0}, "on_each_pair's_order": {"agree": 1, "disagree": 0, "too_close_to_tell": 2}, "mean_difference": -0.02, "mean_absolute_difference_as_percent_of_the_mean_size": 2.2, "mean_absolute_difference_in_changes_between_members_as_percent_of_their_mean_size": null}, "RPBE against r²SCAN+rVV10": {"on_each_member's_sign": {"disagree": 0}, "on_each_pair's_order": {"agree": 1, "disagree": 0, "too_close_to_tell": 2}, "mean_difference": -0.52, "mean_absolute_difference_as_percent_of_the_mean_size": 21.5, "mean_absolute_difference_in_changes_between_members_as_percent_of_their_mean_size": null}}}]}